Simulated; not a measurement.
{"formula": "C6H12CaO14P2", "space_group": "P-1", "property": "orbital make-up of the electronic states", "method": {"name": "r²SCAN+rVV10, with Löwdin's projections of the states", "program": "our DFT code", "known_error": "In our tests on 61 crystals, our DFT code and VASP agreed within 0.05 eV on a centre and 1 point on a share nine times in ten, but another choice of orbitals often changes a share by 10 to 60% of itself, and typically moves a centre by 0.1 eV, or by 0.3 for an early metal's d and 0.7 for a metal's p."}, "notes": ["Our DFT code projects the states on free atoms' orbitals, made orthogonal by Löwdin's method, and our own script averages over energy, so counts and shares are approximate.", "A shell's centre is the mean energy of the middle 80% of its filled states, over all its element's atoms, and its marks are the means around their 10% and 90% points. Its count includes its share of the bonds, so a formally empty shell has one too.", "Energies are from the valence-band top, and states are counted down to −12 eV. A shell may have gaps between its marks, so its centre is a mean and needn't be a level. Weight in a distant band can pull a mark far out, and the centre too.", "The shares of the highest filled and the lowest empty state are means over any states that are degenerate with them. Those within 0.3 eV can differ, since a flatter band nearby can outweigh that state.", "The rest of the states lies in shells that aren't named, such as most elements' outer s, or in no orbital, as between the atoms. Most metals' empty p shells aren't projected on, so their neighbours' counts and shares take in part of that weight.", "The empty d shell of Ca is projected on for the shares, and not for the counts.", "The d shell of Ca is wide enough to take in part of the neighbours' states, so its weight in the filled states can be too high.", "The remaining notes are on the crystal's structure and ground state.", "The gap in r²SCAN+rVV10 is typically 20 to 30% too narrow, by our tests."], "caution": "Some of these results are doubtful; see the notes after them.", "values": {"filled_shells": {"H 1s": {"electrons_per_atom": 0.5, "centre_eV": -6.63, "lower_mark_eV": -10.3, "upper_mark_eV": -3.6}, "C 2p": {"electrons_per_atom": 2.5, "centre_eV": -4.74, "lower_mark_eV": -9.5, "upper_mark_eV": -0.1}, "P 3p": {"electrons_per_atom": 1.1, "centre_eV": -5.45, "lower_mark_eV": -9.3, "upper_mark_eV": -2.3}, "O 2p": {"electrons_per_atom": 4.9, "centre_eV": -3.56, "lower_mark_eV": -8.0, "upper_mark_eV": -1.0}}, "shares_within_0.3_eV_of_the_valence_band_top_percent": {"C 2p": 60, "O 2p": 38, "the rest": 2}, "shares_within_0.3_eV_of_the_conduction_band_bottom_percent": {"C 2p": 69, "O 2p": 24, "H 1s": 1, "the rest": 6}, "shares_of_the_highest_filled_state_percent": {"C 2p": 59, "O 2p": 38, "the rest": 2}, "shares_of_the_lowest_empty_state_percent": {"C 2p": 66, "O 2p": 25, "H 1s": 1, "the rest": 7}}, "structure": {"cell": {"a": 5.369, "b": 5.566, "c": 11.431, "alpha": 82.79, "beta": 86.62, "gamma": 85.11}, "sites": [["Ca", "1a", 0, 0, 0], ["H", "2i", 0.0229, 0.0551, 0.6044], ["H", "2i", 0.2432, 0.0128, 0.2893], ["H", "2i", 0.2581, 0.185, 0.7655], ["H", "2i", 0.4061, 0.802, 0.8154], ["H", "2i", 0.4495, 0.1596, 0.866], ["H", "2i", 0.4918, 0.7077, 0.4874], ["C", "2i", 0.0042, 0.6893, 0.6681], ["C", "2i", 0.0787, 0.077, 0.339], ["C", "2i", 0.2285, 0.6035, 0.5985], ["P", "2i", 0.2791, 0.4672, 0.1462], ["O", "2i", 0.0987, 0.5001, 0.2642], ["O", "2i", 0.1769, 0.2907, 0.0784], ["O", "2i", 0.2978, 0.7259, 0.0924], ["O", "2i", 0.2903, 0.3841, 0.5988], ["O", "2i", 0.3079, 0.0821, 0.837], ["O", "2i", 0.3481, 0.776, 0.5378], ["O", "2i", 0.4587, 0.6294, 0.8049]], "relaxed_in": "r²SCAN+rVV10", "starting_structure": "a measured one from the Crystallography Open Database"}, "ground_state": {"method": "r²SCAN+rVV10", "program": "our DFT code", "energy_above_hull_meV_per_atom": 133, "magnetic_order": "none"}, "notes_on_the_results": {"notes": ["What a shell has below the lowest energy that is counted, as in the 2s bands of N, O and F, is left out, so its count can be short. That limit may run through a band here, so the marks and centres of H 1s may depend on it.", "The remaining notes are on the crystal's structure and ground state.", "Its volume ends 7% smaller than in the measured structure from which it began. The calculation leaves out thermal and zero-point expansion."]}, "run_times": {"this_property": ["Our DFT code, r²SCAN+rVV10 single point with density of states, 2 runs (35 atoms, 75 k-points, 550-point k-mesh for the density of states): 69 to 75 s each on 16 vCPUs (AMD EPYC).", "Of these, the runs added for the analysis of the shells (methods run: r²SCAN+rVV10) used 20 vCPU-minutes.", "Of these, the runs added for the analysis of the band edges (methods run: r²SCAN+rVV10) used 18 vCPU-minutes.", "A calculation may also rest on runs that weren't added for it."]}}